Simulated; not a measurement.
{"formula": "ScCrRh6", "space_group": "P4/mmm", "property": "orbital make-up of the electronic states", "method": {"name": "r²SCAN, with Löwdin's projections of the states", "program": "our DFT code", "known_error": "In our tests on 61 crystals, our DFT code and VASP agreed within 0.05 eV on a centre and 1 point on a share nine times in ten, but another choice of orbitals often changes a share by 10 to 60% of itself, and typically moves a centre by 0.1 eV, or by 0.3 for an early metal's d and 0.7 for a metal's p."}, "notes": ["Our DFT code projects the states on free atoms' orbitals, made orthogonal by Löwdin's method, and our own script averages over energy, so counts and shares are approximate.", "A shell's centre is the mean energy of the middle 80% of its filled states, over all its element's atoms, and its marks are the means around their 10% and 90% points. Its count includes its share of the bonds, so a formally empty shell has one too.", "Energies are from the Fermi level, and states are counted down to −12 eV, or −17 for Sc 3d and Cr 3d. A shell may have gaps between its marks, so its centre is a mean and needn't be a level. Weight in a distant band can pull a mark far out, and the centre too.", "Densities of states are of both spins, and are converged to about 5%, except beside narrow peaks and in dips. Those at the Fermi level are averaged over about 0.1 eV, so beside a steep edge they take in its tail.", "The rest of the states lies in shells that aren't named, such as most elements' outer s, or in no orbital, as between the atoms. Most metals' empty p shells aren't projected on, so their neighbours' counts and shares take in part of that weight.", "The d shell of Sc is wide enough to take in part of the neighbours' states, so its weight in the filled states and at the Fermi level can be too high.", "The remaining notes are on the crystal's structure and ground state.", "r²SCAN puts the magnetic metals Cr, Fe and Co too low in energy beside many of their compounds, so one that has been made can seem unstable, most of all where that element is among its competing phases.", "r²SCAN can give a metal moments that are too large, or that the real one lacks, and can choose the wrong order."], "values": {"filled_shells": {"Sc 3d": {"electrons_per_atom": 1.8, "centre_eV": -2.61, "lower_mark_eV": -4.8, "upper_mark_eV": -0.6}, "Cr 3d": {"electrons_per_atom": 4.9, "centre_eV": -2.33, "lower_mark_eV": -4.7, "upper_mark_eV": -0.5}, "Rh 4d": {"electrons_per_atom": 8.2, "centre_eV": -2.79, "lower_mark_eV": -4.8, "upper_mark_eV": -0.7}}, "states_at_the_fermi_level_per_eV_per_atom": 0.91, "mean_states_per_eV_per_atom_in_ranges_from_the_fermi_level": {"−1.5 to 0 eV": 1.3, "−0.3 to 0 eV": 0.95, "0 to 0.3 eV": 0.87, "0 to 1.5 eV": 0.78}, "shares_at_the_fermi_level_percent": {"Rh 4d": 70, "Cr 3d": 15, "Sc 3d": 5, "the rest": 10}, "states_at_the_fermi_level_per_eV_per_atom_of_its_element": {"Sc 3d": 0.34, "Cr 3d": 1.1, "Rh 4d": 0.85}}, "structure": {"cell": {"a": 5.444, "c": 3.827}, "sites": [["Sc", "1a", 0, 0, 0], ["Cr", "1c", 0.5, 0.5, 0], ["Rh", "2f", 0, 0.5, 0], ["Rh", "4k", 0.259, 0.259, 0.5]], "relaxed_in": "r²SCAN", "starting_structure": "a calculated one from the Alexandria database"}, "ground_state": {"method": "r²SCAN", "program": "our DFT code", "energy_above_hull_meV_per_atom": 17, "magnetic_order": "antiferromagnetic"}, "notes_on_the_results": {"notes": ["Within 1.5 eV of the Fermi level the density of states, per eV and atom and averaged over about 0.1 eV, is highest (1.83) at −1.20 eV. Within 1.5 eV of the Fermi level it is lowest (0.14) at the upper end of that range."]}, "run_times": {"this_property": ["Our DFT code, r²SCAN single point with density of states (16 atoms, 245 k-points, 1,296-point k-mesh for the density of states, spin-polarised): 45 s on 16 vCPUs (AMD EPYC)."]}}